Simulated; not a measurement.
{"formula": "RbKCl2F2", "space_group": "I4mm", "property": "effective masses", "method": {"name": "r²SCAN without spin–orbit coupling or phonons, as the bare bands' conductivity masses, averaged over each edge's carriers at 300 K", "program": "The DFT code and BoltzTraP2 26.3.1", "known_error": "We have no test on bands as narrow as its holes', whose masses depend strongly on the functional, and whose real carriers often hop as small polarons, while in our tests the electrons' masses of 12 semiconductors were 8% off HSE06's."}, "notes": ["A carrier's mass is the harmonic mean over directions.", "The distance to the next band is the least at one k-point, among the states within 0.1 eV of the edge.", "Values are capped at 50 mₑ. A heavier mass is only rough, and the interpolation's noise can make it far too light.", "Coordinates of k are in the reciprocal axes of the conventional cell.", "The remaining notes are on the crystal's structure and ground state.", "The gap of a halide in r²SCAN is typically 25 to 35% too narrow, by our tests."], "values": {"electron_mass_mₑ": 2.3, "electron_masses_by_direction_mₑ": {"in the ab plane": 4.8, "along c": 1.1}, "electron_density_of_states_mass_mₑ": 2.5, "effective_density_of_conduction_states_at_300_K_per_cm3": 9.9e+19, "conduction_bottom_at": "zone-boundary point k = (0, 0, 1)", "distance_to_the_next_conduction_band_eV": 2.83, "hole_mass_mₑ": 3.6, "hole_masses_by_direction_mₑ": {"in the ab plane": 2.4, "along c": "over 50"}, "hole_density_of_states_mass_mₑ": 11, "effective_density_of_valence_states_at_300_K_per_cm3": 9.5e+20, "valence_top_at": "zone-boundary point k = (0.5, 0, 0.5)", "distance_to_the_next_valence_band_eV": 0.0}, "structure": {"cell": {"a": 3.879, "c": 18.637}, "sites": [["Rb", "2a", 0, 0, 0], ["K", "2a", 0, 0, 0.3398], ["Cl", "2a", 0, 0, 0.6141], ["Cl", "2a", 0, 0, 0.7262], ["F", "2a", 0, 0, 0.478], ["F", "2a", 0, 0, 0.8504]], "relaxed_in": "r²SCAN", "starting_structure": "a calculated one from the Open Quantum Materials Database"}, "ground_state": {"method": "r²SCAN", "program": "dft", "energy_above_hull_meV_per_atom": 5, "magnetic_order": "none"}, "notes_on_the_results": {"notes": ["Holes, whose edge lies at the zone-boundary point k = (0.5, 0, 0.5): 2.43 mₑ in the ab plane and 110 along c, with a harmonic mean of 3.60. Their density-of-states mass, with all bands and valleys, is 11.2 mₑ. At the edge's own wavevector, the next band lies 0.60 eV lower. Among the states within 0.1 eV of the edge, that vertical distance falls to zero."]}, "run_times": {"this_property": ["r²SCAN single point with band energies, 4 runs (6 atoms, 72 k-points): from 10 s (bands at 1 k-point) to 25 s (bands at 234 k-points) on 4 vCPUs (Intel Xeon), summing to 72 s.", "r²SCAN single point with band energies, 2 runs (6 atoms, 72 k-points, bands at 320 k-points): 5 s each on 16 vCPUs (AMD EPYC).", "BoltzTraP2, band interpolation and Boltzmann transport (6 atoms, 3 bands, 504 irreducible k-points): 8 s on 4 vCPUs (AMD EPYC).", "Together these used 8.0 vCPU-minutes."]}}